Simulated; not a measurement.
{"material": "amorphous Sb₂₀Si₁₆Se₆₄", "nominal_atomic_percent": {"Sb": 20.0, "Se": 64.0, "Si": 16.0}, "how_its_cells_were_made": "A learned potential (a NEP) cooled 6 melts of about 100 atoms (starting temperature 1200 K) at 0.7 K/ps, under 0.3 GPa, and another, PET-MAD, annealed them. VASP, in r²SCAN+rVV10 without spin, then relaxed each glass's atoms and volume at 0 K. The melts were cooled under a load, which was chosen to bring six trial glasses near their measured densities. So fast a quench leaves more disorder than a real glass has, and the composition may really crystallise or unmix.", "cell": "Number 6 of 6. One cell's values scatter about the glass's.", "atoms_in_the_cell": {"Sb": 20, "Se": 64, "Si": 16}, "structure": {"method": "A learned potential's quench, last relaxed in r²SCAN+rVV10 by our DFT code.", "cubic_cell_side_angstrom": 14.602, "positions_angstrom": {"Sb": [[3.74, 11.91, 7.11], [12.64, 6.47, 8.49], [14.57, 10.93, 5.78], [4.6, 0.14, 0.85], [10.19, 4.66, 12.2], [4.59, 9.97, 0.6], [6.71, 6.64, 10.06], [12.09, 1.41, 14.41], [8.33, 0.89, 7.87], [6.33, 4.22, 7.26], [2.29, 13.27, 3.32], [11.89, 10.1, 8.68], [13.94, 4.83, 5.16], [2.48, 7.03, 0.55], [2.34, 2.76, 6.91], [10.85, 8.05, 2.5], [0.48, 9.93, 1.28], [11.49, 1.92, 3.7], [13.03, 12.95, 2.8], [13.82, 5.37, 13.57]], "Se": [[5.85, 7.16, 3.93], [5.75, 0.97, 7.79], [8.05, 13.15, 0.72], [7.76, 4.03, 12.97], [9.39, 8.34, 4.62], [0.85, 12.54, 1.18], [11.81, 0.55, 8.76], [14.44, 6.71, 1.09], [12.72, 7.92, 10.73], [3.31, 14.1, 13.24], [8.42, 13.63, 9.66], [5.2, 4.49, 10.35], [4.91, 8.19, 11.18], [9.49, 9.51, 9.59], [4.65, 4.04, 5.15], [14.33, 13.45, 5.1], [9.63, 7.23, 12.61], [9.9, 1.67, 1.42], [10.15, 5.97, 9.08], [12.24, 8.35, 6.74], [10.88, 12.09, 7.23], [10.46, 1.45, 12.21], [10.73, 10.32, 1.13], [5.88, 11.31, 13.32], [7.13, 10.24, 2.53], [11.43, 4.52, 14.55], [2.59, 1.02, 2.16], [1.0, 4.93, 8.15], [6.64, 3.97, 1.98], [2.38, 2.47, 11.16], [6.4, 6.81, 7.5], [1.01, 2.95, 4.66], [13.62, 9.85, 3.63], [8.55, 3.0, 9.44], [7.85, 10.02, 13.43], [12.3, 4.37, 3.17], [2.49, 9.41, 13.65], [8.77, 6.93, 1.39], [0.13, 12.53, 9.08], [10.41, 13.43, 3.75], [6.04, 1.02, 11.45], [13.55, 0.99, 2.49], [13.98, 0.27, 11.92], [4.53, 12.4, 2.06], [0.52, 1.31, 8.1], [5.11, 9.82, 7.87], [2.25, 5.9, 12.66], [4.23, 3.03, 14.09], [5.28, 6.95, 0.16], [11.66, 13.39, 0.12], [13.13, 3.49, 10.5], [11.38, 12.2, 11.08], [3.06, 0.23, 5.82], [3.49, 11.6, 10.73], [12.35, 3.61, 6.89], [5.81, 12.49, 5.64], [3.07, 5.16, 2.34], [0.46, 3.2, 14.42], [6.47, 0.88, 3.89], [2.42, 8.85, 2.61], [8.24, 3.79, 5.46], [0.07, 11.22, 12.3], [2.51, 10.52, 5.24], [1.61, 9.02, 9.38]], "Si": [[7.75, 8.07, 3.05], [13.59, 12.79, 11.05], [6.89, 3.12, 11.06], [6.49, 3.2, 4.14], [14.09, 3.28, 8.39], [5.24, 5.82, 2.15], [4.02, 1.48, 12.41], [8.54, 10.88, 0.82], [10.43, 7.69, 10.57], [3.87, 9.56, 9.72], [12.25, 1.39, 10.84], [9.99, 13.91, 1.61], [2.25, 3.69, 13.11], [5.31, 0.11, 5.72], [10.6, 13.24, 9.17], [1.32, 11.04, 10.38]]}}, "density": {"method": "The volume that VASP's r²SCAN+rVV10 gave after the learned potential's quench.", "known_error": "It was about 4% under the measured density in 32 chalcogenide glasses and films.", "g_per_cm3": 4.23}, "thermal_conductivity": {"method": "Calculated by the harmonic theory of Allen and Feldman, in r²SCAN+rVV10 without spin, by our plane-wave PAW DFT code. That relaxed the cell's atoms again at its volume, to 0.003 eV/Å, and found its force constants by perturbation theory, at 300 eV and Γ. They were interpolated to 4×4×4 wavevectors. The long-ranged forces of the Born charges are left out in this cell, where the filled and empty levels at that k-point, which may be a defect's, lie within 0.5 eV, and the levels there are smeared by 0.05 eV. A mode's diffusivity sums its couplings to the others by the heat flux, and we gave that sum's delta function a Gaussian's standard deviation of 0.42 meV, which is four spacings of the lower half of the modes. The modes have Bose–Einstein statistics, and the structure is frozen at every temperature. Anharmonicity, the long free paths of sound waves, any electrons' heat and a film's interfaces are left out.", "known_error": "It usually reads low, and it failed its check on changes. For about 35 chalcogenide glasses and films at room temperature, it gave a median of about 0.75 of the measured value, and 0.6 to 1.15 for eight in ten. Most bulk selenides read about 0.7, as did Ge₂Sb₂Te₅, the best-measured film, while one laboratory's films and two Te-rich glasses mostly read high. It followed the changes among bulk Ge–Ga–Se glasses, but among like tellurides it did worse than assuming none. Other temperatures are unchecked, and many such glasses soften or crystallise below 600 K.", "at_300_k_w_per_m_k": 0.135, "along_x_y_and_z_at_300_k_w_per_m_k": [0.129, 0.165, 0.11], "by_temperature_w_per_m_k": {"100 K": 0.12, "150 K": 0.128, "200 K": 0.132, "250 K": 0.134, "300 K": 0.135, "400 K": 0.136, "500 K": 0.136, "600 K": 0.137}}, "run_times": ["r²SCAN+rVV10 relaxation, perturbation theory and Allen–Feldman sums in our DFT code (100 atoms): 1,035 s on 16 vCPUs (AMD EPYC)."]}